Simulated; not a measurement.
{"material": "HfO2 with Al on 6.25% of the cation sites and P on 6.25% of the cation sites, stress-free", "series": ["HfO2 with 2 Al on cation sites and 2 X on cation sites, in a cell of 32 formula units, stress-free: the element X changes", "Fluorite oxides with 2 Al on cation sites and 2 P on cation sites, in a cell of 32 formula units, stress-free: the host changes", "HfO2 with n Al on cation sites and n P on cation sites, in a cell of 32 formula units, stress-free: the number n changes", "HfO2 with 2 X on cation sites and 2 P on cation sites, in a cell of 32 formula units, stress-free: the element X changes"], "method": "Plane-wave PAW DFT in our DFT code, with static nuclei, in a neutral periodic cell of 32 formula units, Hf28Al2P2O64. Structures were searched with the learned potential PET-MAD, which also proposed the steps, and relaxed on r²SCAN+rVV10's forces at the k-point (¼, ¼, ¼). Values in r²SCAN, PBEsol and LDA are each relaxed again in that functional, on its own lattice, and HSE06's are single points on the r²SCAN+rVV10 structures. Energies, gaps and charges are taken on four k-points that include Γ, after a search for lower electronic states, which also tries spin in the main method, and in the others if the gap is narrow. A gap is between the last filled and the first empty level there, a defect's included. The smooth cutoff is centred at 570 eV, or 510 eV in HSE06. The cell's edges are free and its angles held, but for the monoclinic phase's own. The polar phase's long axis is a, its polar and spacer layers alternate along b, and its polar axis is c. Space groups are those of the pure oxides. Each phase was tested for a plateau by relaxing its atoms further, towards 0.001 eV/Å, and then its cell if they moved, and any fall of over 0.5 meV per formula unit was kept. The cations are in one fixed quasi-random arrangement. Coordinations are Hoppe's effective ones, with their weighted bond lengths. The search for the tetragonal phase leans against forms in which Hf and Zr lose their eighth bond, and of two searches for a sevenfold phase, one that keeps it whole is preferred to one that half collapses. Two cells' levels are lined up by the mean electrostatic potential at their O atoms. There is no vibrational, surface or interface energy.", "known_errors": ["The checks against measurements give mean differences, for r²SCAN+rVV10 unless another method is named. Our marks were set beforehand. A value's is in brackets, and changes between compositions or stresses have to be within 50% of their size, with 80% going the right way.", "The polar phase's lattice constants, against measured ones of HfO2 with Ce, Y or Zr and of ZrO2: 0.6% off on 16 values (mark 1%). This met our marks.", "The HSE06 gap, against a film of Hf0.5Zr0.5O2: 6% too high on 1 value (mark 10%). This met our marks.", "The tetragonal phase's energy over the monoclinic's at 0 K, against the heats of that change in hot HfO2 and ZrO2: 28% too high on 2 values (mark 30%); the change is 98% off. This missed our marks.", "Whether the dopants with which one lab found a high remanent polarisation (Y, La, Sr, Ba, Nd, Sm and Er) favour polar over monoclinic HfO2, at 6.25%, more than those with a low one (Al, Ga, In, Mg, Co and Ni): 42 of 42 pairs go the right way. This met our marks. The order within either group wasn't tested.", "Which way HfO2's phases move with more Y, Sr, Ba, Mg or Ce, against experiment: 5 of 6 go the right way. This met our marks. The wrong one is Mg's.", "Other dopants weren't checked, nor the effects of vacancies or strain.", "VASP's r²SCAN+rVV10 differs by 6% on 23 energies (of 36 meV per formula unit on average).", "In undoped crystals, on 33 energies (of 47 meV per formula unit on average), the differences from the RPA are 6% for r²SCAN+rVV10, 33% for r²SCAN, 13% for PBEsol, 35% for LDA and 50% for HSE06.", "A doped cell's stress-free phases are searched twice, the second time harder. So a lower form may remain.", "Another quasi-random arrangement of the dopants changed 84 energies between phases by 24% on average, and 28 meV per formula unit at most."], "doubts": ["Some of these results are doubtful; see the notes after them."], "energy_over_the_monoclinic_phase_meV_per_formula_unit": {"antipolar orthorhombic (Pbca)": {"r²SCAN+rVV10": 82.6, "r²SCAN": 105.9, "PBEsol": 98.1, "LDA": 83.7, "HSE06": 121.5, "methods_agree_on_the_sign": "yes"}, "tetragonal (P4₂/nmc)": {"r²SCAN+rVV10": -41.3, "r²SCAN": -22.0, "PBEsol": -20.2, "LDA": -37.2, "HSE06": -14.5, "methods_agree_on_the_sign": "yes"}}, "lowest_of_these": {"r²SCAN+rVV10": "tetragonal", "r²SCAN": "tetragonal", "PBEsol": "tetragonal", "LDA": "tetragonal", "HSE06": "tetragonal"}, "r²SCAN+rVV10_over_the_polar_phase_in_two_other_quasi_random_arrangements_searched_once_meV_per_formula_unit": ["no polar phase was found", "no polar phase was found"], "phases": {"polar orthorhombic (Pca2₁)": {"search": "PET-MAD relaxed 59 starts, of which 30 kept this phase, and r²SCAN+rVV10 refined 2.", "not_found": "In r²SCAN+rVV10 it distorted past our own limits for counting it as that phase, or changed its variant. It ended 0.32 Å rms from the pure polar phase, with 5 atoms over 0.7 Å from its sites, and 20% of the way to the Pbcn phase. That end lies at +35.7 meV per formula unit from the monoclinic phase."}, "monoclinic (P2₁/c)": {"search": "PET-MAD relaxed 67 starts, of which 67 kept this phase, and r²SCAN+rVV10 refined 2.", "r²SCAN+rVV10": {"a_b_c_A": [5.306, 5.132, 5.103], "angles_deg": [90.0, 90.0, 100.4], "volume_per_cation_site_A3": 34.16, "by_element": {"Al": {"coordination": 5.3, "bond_A": 1.917, "bader_charge_e": 2.59}, "Hf": {"coordination": 6.5, "bond_A": 2.115, "bader_charge_e": 2.72}, "P": {"coordination": 4.0, "bond_A": 1.55, "bader_charge_e": 3.87}, "O": {"coordination": 3.0, "bond_A": 2.028, "bader_charge_e": -1.39}}}, "r²SCAN": {"a_b_c_A": [5.324, 5.149, 5.113], "angles_deg": [90.0, 90.0, 100.5]}, "PBEsol": {"a_b_c_A": [5.304, 5.132, 5.111], "angles_deg": [90.0, 90.0, 100.7]}, "LDA": {"a_b_c_A": [5.25, 5.082, 5.074], "angles_deg": [90.0, 90.0, 100.7]}, "gap_eV": {"r²SCAN+rVV10": 4.57, "r²SCAN": 4.58, "PBEsol": 3.99, "LDA": 3.95, "HSE06": 5.75}}, "antipolar orthorhombic (Pbca)": {"search": "PET-MAD relaxed 51 starts, of which 51 kept this phase, and r²SCAN+rVV10 refined 2.", "r²SCAN+rVV10": {"a_b_c_A": [5.152, 4.998, 5.056], "volume_per_cation_site_A3": 32.54, "by_element": {"Al": {"coordination": 4.9, "bond_A": 1.919, "bader_charge_e": 2.59}, "Hf": {"coordination": 6.6, "bond_A": 2.123, "bader_charge_e": 2.73}, "P": {"coordination": 4.0, "bond_A": 1.562, "bader_charge_e": 3.84}, "O": {"coordination": 3.0, "bond_A": 2.034, "bader_charge_e": -1.39}}}, "r²SCAN": {"a_b_c_A": [5.165, 5.015, 5.071]}, "PBEsol": {"a_b_c_A": [5.152, 4.998, 5.055]}, "LDA": {"a_b_c_A": [5.109, 4.952, 5.01]}, "gap_eV": {"r²SCAN+rVV10": 4.32, "r²SCAN": 4.35, "PBEsol": 3.76, "LDA": 3.7, "HSE06": 5.48}}, "tetragonal (P4₂/nmc)": {"search": "PET-MAD relaxed 67 starts, of which 67 kept this phase, and r²SCAN+rVV10 refined 5.", "r²SCAN+rVV10": {"a_b_c_A": [5.18, 5.046, 5.014], "volume_per_cation_site_A3": 32.77, "by_element": {"Al": {"coordination": 4.9, "bond_A": 1.869, "bader_charge_e": 2.59}, "Hf": {"coordination": 6.5, "bond_A": 2.122, "bader_charge_e": 2.74}, "P": {"coordination": 4.0, "bond_A": 1.56, "bader_charge_e": 3.88}, "O": {"coordination": 2.9, "bond_A": 2.029, "bader_charge_e": -1.4}}, "rms_shift_from_the_pure_phase_A": 0.38, "share_of_Hf_and_Zr_with_eight_bonds_of_those_that_vacancies_allow": 0.5}, "r²SCAN": {"a_b_c_A": [5.2, 5.058, 5.025]}, "PBEsol": {"a_b_c_A": [5.176, 5.049, 5.014]}, "LDA": {"a_b_c_A": [5.121, 5.006, 4.973]}, "gap_eV": {"r²SCAN+rVV10": 4.93, "r²SCAN": 4.96, "PBEsol": 4.36, "LDA": 4.3, "HSE06": 6.11}}, "non-polar orthorhombic (Pbcn)": {"search": "PET-MAD relaxed 51 starts, of which 51 kept this phase, and r²SCAN+rVV10 refined 3.", "not_found": "In r²SCAN+rVV10 it relaxed to a structure nearer to the tetragonal phase. It ended 0.41 Å rms from the pure tetragonal phase, with 5 atoms over 0.7 Å from its sites, and 27% of the way to the polar phase. That end lies at -8.1 meV per formula unit from the monoclinic phase."}}, "r²SCAN+rVV10_structure_of_the_polar_start's_end": {"cell_A": [[10.472, 0.0, 0.0], [0.0, 9.972, 0.0], [0.0, 0.0, 10.102]], "fractional_positions": {"Al": "0.0182 0.9855 0.0391; 0.5186 0.5003 0.5187", "Hf": "0.0210 0.0091 0.5026; 0.9831 0.2341 0.2496; 0.9874 0.2467 0.7545; 0.0266 0.5237 0.0017; 0.0012 0.5054 0.5108; 0.9756 0.7407 0.2580; 0.9922 0.7509 0.7590; 0.2346 0.0187 0.2555; 0.2237 0.0272 0.7683; 0.2695 0.2542 0.0031; 0.2759 0.2361 0.5110; 0.2456 0.5153 0.7395; 0.2510 0.7560 0.0154; 0.2528 0.7184 0.4800; 0.5184 0.0245 0.0171; 0.5039 0.9873 0.5014; 0.5056 0.2602 0.2776; 0.4882 0.2417 0.7541; 0.5338 0.5187 0.9860; 0.4791 0.7293 0.2395; 0.7322 0.0006 0.2553; 0.7414 0.0107 0.7713; 0.7752 0.2472 0.0049; 0.7643 0.2322 0.5065; 0.7255 0.5056 0.2523; 0.7370 0.5149 0.7452; 0.7735 0.7430 0.9997; 0.7657 0.7454 0.5183", "P": "0.2263 0.4555 0.2813; 0.4320 0.7943 0.7729", "O": "0.1383 0.1555 0.1292; 0.1206 0.1495 0.3805; 0.1332 0.1496 0.6280; 0.1340 0.1770 0.8726; 0.0977 0.4328 0.2028; 0.1872 0.4062 0.4233; 0.0788 0.4148 0.6786; 0.1982 0.4329 0.9387; 0.1125 0.6771 0.1204; 0.0854 0.6425 0.3921; 0.1351 0.6528 0.6295; 0.1339 0.6566 0.8724; 0.0629 0.9201 0.2009; 0.1844 0.9079 0.4352; 0.0694 0.9199 0.6878; 0.1705 0.9339 0.9502; 0.3941 0.1334 0.1392; 0.3702 0.1015 0.3866; 0.3834 0.0952 0.6361; 0.3702 0.1136 0.8891; 0.3175 0.3583 0.2091; 0.4356 0.3461 0.4465; 0.3183 0.3332 0.6874; 0.4327 0.3599 0.9187; 0.3978 0.6337 0.0757; 0.2964 0.5901 0.3041; 0.3650 0.5757 0.5730; 0.4044 0.6449 0.8129; 0.3180 0.8545 0.1774; 0.4212 0.8191 0.4229; 0.3103 0.8386 0.6964; 0.4249 0.8616 0.9123; 0.6473 0.1435 0.1360; 0.6110 0.1220 0.3868; 0.6324 0.1146 0.6345; 0.6156 0.1492 0.8859; 0.5736 0.4015 0.1521; 0.6728 0.3664 0.3927; 0.5765 0.3952 0.6665; 0.6923 0.4044 0.9142; 0.6384 0.6484 0.1278; 0.5625 0.5921 0.3610; 0.6437 0.6123 0.5961; 0.6426 0.6478 0.8741; 0.5627 0.9062 0.1832; 0.6681 0.8903 0.4302; 0.5427 0.8541 0.6926; 0.6803 0.9156 0.9422; 0.8959 0.0975 0.1168; 0.8661 0.1063 0.3716; 0.8870 0.1046 0.6259; 0.8633 0.1256 0.8687; 0.8341 0.3446 0.1765; 0.9322 0.3391 0.4263; 0.8297 0.3509 0.6652; 0.9458 0.3498 0.9356; 0.8822 0.5998 0.1311; 0.8411 0.6076 0.3848; 0.8912 0.6156 0.6348; 0.8854 0.6110 0.8787; 0.8146 0.8373 0.1847; 0.9260 0.8469 0.4391; 0.8126 0.8404 0.6946; 0.9353 0.8574 0.9403"}}, "notes_on_the_results": {"doubts": ["The cell that is listed as tetragonal is so only on average. It has distorted with the cell's own period, and only 50% of the Hf and Zr that could have eight bonds keep them. An undistorted tetragonal phase would lie higher."]}, "run_times": ["one phase's search with PET-MAD, and its r²SCAN+rVV10 relaxations in our DFT code, 20 runs (96 atoms): 171 to 1,836 s each on 8 vCPUs (AMD EPYC, AMD EPYC 9755, Intel Xeon).", "tighter r²SCAN+rVV10 relaxations of the phases in our DFT code, 9 runs (96 atoms): 84 to 106 s each on 8 vCPUs (AMD EPYC 9755).", "r²SCAN+rVV10 single points in our DFT code, with a search for lower electronic states and Bader charges (96 atoms): 1,076 s on 8 vCPUs (AMD EPYC 9755).", "the phases, bands and saddle relaxed again in r²SCAN, in our DFT code, with steps from PET-MAD (96 atoms): 165 s on 8 vCPUs (AMD EPYC 9755).", "tighter r²SCAN relaxations of the phases in our DFT code (96 atoms): 208 s on 8 vCPUs (AMD EPYC 9755).", "r²SCAN single points in our DFT code, with a search for lower electronic states (96 atoms): 288 s on 8 vCPUs (AMD EPYC 9755).", "the phases, bands and saddle relaxed again in PBEsol, in our DFT code, with steps from PET-MAD (96 atoms): 212 s on 8 vCPUs (AMD EPYC 9755).", "tighter PBEsol relaxations of the phases in our DFT code (96 atoms): 184 s on 8 vCPUs (AMD EPYC 9755).", "PBEsol single points in our DFT code, with a search for lower electronic states (96 atoms): 73 s on 8 vCPUs (AMD EPYC 9755).", "the phases, bands and saddle relaxed again in LDA, in our DFT code, with steps from PET-MAD (96 atoms): 183 s on 8 vCPUs (Intel Xeon 6975P-C).", "tighter LDA relaxations of the phases in our DFT code (96 atoms): 201 s on 8 vCPUs (AMD EPYC 9755).", "LDA single points in our DFT code, with a search for lower electronic states (96 atoms): 83 s on 8 vCPUs (AMD EPYC 9755).", "HSE06 single points in our DFT code, with a search for lower electronic states (96 atoms): 30 s on one H100."]}